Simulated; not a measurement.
{"formula": "Cs2KLaF6", "space_group": "P2_1/c", "property": "orbital make-up of the electronic states", "method": {"name": "r²SCAN, with Löwdin's projections of the states", "program": "our DFT code", "known_error": "In our tests on 61 crystals, our DFT code and VASP agreed within 0.05 eV on a centre and 1 point on a share nine times in ten, but another choice of orbitals often changes a share by 10 to 60% of itself, and typically moves a centre by 0.1 eV, or by 0.3 for an early metal's d and 0.7 for a metal's p."}, "notes": ["Our DFT code projects the states on free atoms' orbitals, made orthogonal by Löwdin's method, and our own script averages over energy, so counts and shares are approximate.", "A shell's centre is the mean energy of the middle 80% of its filled states, over all its element's atoms, and its marks are the means around their 10% and 90% points. Its count includes its share of the bonds, so a formally empty shell has one too.", "What a shell has below the lowest energy that is counted, as in the 2s bands of N, O and F, is left out, so its count can be short.", "Energies are from the valence-band top, and states are counted down to −12 eV, or −17 for Cs 5p and K 3p. A shell may have gaps between its marks, so its centre is a mean and needn't be a level. Weight in a distant band can pull a mark far out, and the centre too.", "The shares of the highest filled and the lowest empty state are means over any states that are degenerate with them. Those within 0.3 eV can differ, since a flatter band nearby can outweigh that state.", "The empty d shell of Cs isn't projected on, so the other atoms' shares take in part of that weight.", "The d shell of La is wide enough to take in part of the neighbours' states, so its weight in the filled states can be too high.", "The f shell of La is empty in the free atom, so its count is mixed in from other states, and its weight in the filled states depends much on the projection.", "These states are calculated without spin–orbit coupling, which would split Cs 5p.", "The remaining notes are on the crystal's structure and ground state.", "The gap of a halide in r²SCAN is typically 25 to 35% too narrow, by our tests."], "caution": "Some of these results are doubtful; see the notes after them.", "structure": {"cell": {"a": 6.844, "b": 6.866, "c": 11.821, "beta": 125.24}, "sites": [["Cs", "4e", 0.2415, 0.0298, 0.7491], ["K", "2a", 0, 0, 0], ["La", "2d", 0.5, 0, 0.5], ["F", "4e", 0.1971, 0.2031, 0.4642], ["F", "4e", 0.2575, 0.733, 0.4589], ["F", "4e", 0.3369, 0.0223, 0.265]], "relaxed_in": "r²SCAN", "starting_structure": "a calculated one from the Alexandria database"}, "values": {"filled_shells": {"Cs 5p": {"electrons_per_atom": 5.9, "centre_eV": -4.67, "lower_mark_eV": -4.8, "upper_mark_eV": -4.1}, "K 3p": {"electrons_per_atom": 6.0, "centre_eV": -9.02, "lower_mark_eV": -9.0, "upper_mark_eV": -9.0}, "La 5d": {"electrons_per_atom": 1.0, "centre_eV": -1.16, "lower_mark_eV": -2.8, "upper_mark_eV": -0.8}, "La 4f": {"electrons_per_atom": 0.2, "centre_eV": -0.43, "lower_mark_eV": -0.8, "upper_mark_eV": -0.1}, "F 2p": {"electrons_per_atom": 5.7, "centre_eV": -0.6, "lower_mark_eV": -1.3, "upper_mark_eV": -0.1}}, "shares_within_0.3_eV_of_the_valence_band_top_percent": {"F 2p": 93, "La 4f": 1, "the rest": 6}, "shares_within_0.3_eV_of_the_conduction_band_bottom_percent": {"La 4f": 2, "F 2p": 1, "La 5d": 1, "the rest": 97}, "shares_of_the_highest_filled_state_percent": {"F 2p": 92, "La 4f": 1, "the rest": 7}, "shares_of_the_lowest_empty_state_percent": {"the rest": 100}}, "ground_state": {"method": "r²SCAN", "program": "our DFT code", "energy_above_hull_meV_per_atom": 20, "magnetic_order": "none"}, "notes_on_the_results": {"notes": ["The highest energy at which Cs 5p holds most of the states is −4.55 eV, and the next band begins 3.00 eV above that. The highest energy at which K 3p holds most of the states is −9.00 eV, and the next band begins 4.10 eV above that.", "The rest of the states lies in shells that aren't named, such as most elements' outer s, or in no orbital, as between the atoms. At the conduction-band bottom it is so large that the named shells are a poor description. Most metals' empty p shells aren't projected on, so their neighbours' counts and shares take in part of that weight."]}, "run_times": {"this_property": ["Our DFT code, r²SCAN single point with density of states (20 atoms, 48 k-points, 384-point k-mesh for the density of states): 88 s on 16 vCPUs (Intel Xeon)."]}}